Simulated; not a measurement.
{"formula": "Ba2Bi2O7", "space_group": "Imma", "property": "point defect", "of": {"defect": "interstitial Bi"}, "method": {"name": "HSE06 supercell at one k-point, with the atoms held where r²SCAN left them after a search in PBEsol, and corrected for its size", "program": "VASP 6.6.1, with our DFT code for the band gap and the permittivities, and pydefect 0.10.1 for the correction"}, "notes": ["Charges from +5 to +1 were calculated, in a supercell of 88 atoms whose images lie 11.4 Å apart. There, at one mean-value k-point, away from Γ, VASP relaxed 20 defect structures with PBEsol, and then, with r²SCAN, the best at each charge that the defect held. A relaxation stops, often at its first step in the second functional, once it is predicted to gain under 4 meV more in the first or 8 meV in the second, and that gain is counted. One that runs out of steps may have up to 50 meV left. The size correction (after Kumagai and Oba) uses a static permittivity of 16.5 to 19.4 by axis.", "Only its likeliest places were calculated, so a lower one may have been missed. Only the nearest neighbours are listed, so longer bonds may be left out."], "caution": "Some of these results are doubtful; see the notes after them.", "structure": {"cell": {"a": 8.011, "b": 11.038, "c": 8.175}, "sites": [["Ba", "4a", 0, 0, 0], ["Ba", "4c", 0.25, 0.25, 0.25], ["Bi", "4b", 0, 0, 0.5], ["Bi", "4d", 0.25, 0.25, 0.75], ["O", "4e", 0, 0.25, 0.8512], ["O", "8h", 0, 0.0915, 0.2851], ["O", "16j", 0.204, 0.1192, 0.5673]], "relaxed_in": "r²SCAN", "starting_structure": "a guess, made by putting other elements into another crystal's structure, and relaxing or resizing it with learned potentials"}, "values": {"host_band_gap_eV": 1.43, "stable_charges": null, "transition_levels": [{"charges": "+5/+3", "above_valence_band_eV": null, "below_conduction_band_eV": null}, {"charges": "+3/+2", "above_valence_band_eV": null, "below_conduction_band_eV": null}, {"charges": "+2/+1", "above_valence_band_eV": null, "below_conduction_band_eV": null}, {"charges": "+1/0", "above_valence_band_eV": null, "below_conduction_band_eV": null}]}, "ground_state": {"method": "r²SCAN", "program": "our DFT code", "energy_above_hull_meV_per_atom": 0, "magnetic_order": "none"}, "notes_on_the_results": {"notes": ["VASP then ran HSE06 on four of the defect's structures and on the perfect cell, with the atoms held. Those are the states that were stable in r²SCAN or might become so, and the hybrid hasn't tested any other charge. The valence-band top is the perfect cell's highest level, moved by r²SCAN's step from its k-point to the true top, and the gap of 1.4 eV is HSE06's by our DFT code. These values leave out spin–orbit coupling, which widens the ground state's gap by 0.03 eV.", "The study in r²SCAN has these doubts. At a charge of +5, but for the move of the valence-band top to HSE06's, holes are bound hardly more deeply than in the perfect crystal, if at all, and may lie on the host. So that charge isn't counted. A separate search, for the crystal's doping limits, found this defect lower, with a formation energy at the valence-band top of −1.12 eV at a charge of +3. So which charges are stable isn't settled, nor is any level or energy that this undercuts. Whether a charge more positive than +4 is stable isn't known, since that turns on an energy that this method can't give. Whether a charge more negative than +4 is stable isn't known, since that turns on an energy that this method can't give. The hybrid ran only on its structures, so a level beside a charge of +5, +3 and +2 isn't settled here either.", "A carrier is widely spread in the hybrid. In so small a cell its exchange with itself and the size correction then make its level too deep, so that isn't settled.", "As the Fermi level rises through the gap, the defect's charge seems to go from +5 to +3, then +2, then +1, then 0. (+5/+3) isn't settled: at a charge of +4, not every starting structure settled in the search for a distortion that traps its electron. The charge of +3 may not be stable at all, since the state at a charge of +4 may lie lower. (+3/+2) is shallow: no deeper state of its electron was found, and a hydrogen-like model with a calculated band mass of 0.32 free-electron masses binds it by roughly 0.12 eV. (+2/+1) isn't settled, and came out 1.34 eV above the valence-band top and 0.09 eV below the conduction-band bottom. (+1/0) is shallow: no supercell had that charge, and a hydrogen-like model with a calculated band mass of 0.32 free-electron masses binds it by roughly 0.013 eV. No negative state was found to be stable in the gap.", "Counting from the valence-band top, the study from r²SCAN's energies, in the same gap, has (+5/+3) unsettled at 0.97 eV; (+3/+2) at 1.23 eV; (+2/+1) not settled; (+1/0) not settled. Not all of that study's levels are settled.", "At a charge of +3, it has 7 O at 2.14 to 2.33 Å. At a charge of +1, it has 7 O at 2.31 to 2.67 Å. At a charge of +5, it has 7 O at 2.13 to 2.26 Å.", "At a charge of +3 and +1 a carrier has a wide orbital, which in so small a cell gains up to 0.09 eV too much by exchange with itself, so it may be bound that much less.", "No run was made at a charge of 0, so a deeper state there isn't ruled out. No run was made at a negative charge, since the search stops where PBEsol shows no level of the defect's own for more electrons, so such a state isn't ruled out. At a charge of +5 the correction for the cell's size is 3.5 eV. It takes the charge as a point, and hasn't been tested here at so high a charge, so what rests on that state is less sure than usual. Not every starting structure settled in the search for a distortion that traps an electron at a charge of +5, so a lower state at a charge of +4 may have been missed.", "These further numbers aren't settled. By HSE06's own states, at +5, +3, +2 and +1, (+5/+3) lies 0.57 eV below the conduction-band bottom. The energy of an electron in a wide orbital depends on the cell. At its one k-point, the perfect crystal's lowest empty level lies 0.42 eV above the conduction-band bottom, and the electron gains up to 0.09 eV by exchange with itself.", "In r²SCAN another spin lay about as low at a charge of +3. The hybrid wasn't run with that spin, so such a charge may be more stable than it seems here.", "The remaining notes are on the crystal's structure and ground state.", "At its size, the gap in r²SCAN is typically 20 to 40% too narrow, by our tests, and can be under half the real one."], "on_the_method": {"known_error": "This sort of defect wasn't checked systematically, but donors' levels deeper than 0.1 eV were 0.3 eV from measured ones on average, and anion vacancies' 0.5 eV."}}, "run_times": {"this_property": ["Our DFT code, r²SCAN single point (22 atoms, 3×3×3 k-mesh): 15 s on 4 vCPUs (AMD EPYC).", "Our DFT code, HSE06 single point with band energies (22 atoms, 48 k-points, bands at 3 k-points): 19 min on 16 vCPUs (AMD EPYC).", "Our DFT code, r²SCAN single point with band energies (22 atoms, 4×4×4 k-mesh, bands at 4 k-points): 18 s on 4 vCPUs (AMD EPYC).", "Our DFT code, r²SCAN DFPT Γ-point phonons, permittivity and Born charges with their ground state (22 atoms, 4×4×4 k-mesh, further k-points of its own for the field's response): 2.5 min on 16 vCPUs (AMD EPYC).", "pydefect, finite-size charge corrections, 34 runs: 2 to 6 s each on 4 vCPUs, summing to 98 s.", "Its runs, timed or not, include those on the perfect crystal, and the semilocal search for the defect's structures."]}}